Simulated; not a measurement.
{"formula": "ZrSeS", "space_group": "Pmn2_1", "property": "effective masses", "method": {"name": "r²SCAN+rVV10 without spin–orbit coupling or phonons, as the bare bands' conductivity masses, averaged over each edge's carriers at 300 K", "program": "The DFT code and BoltzTraP2 26.3.1", "known_error": "In our tests against HSE06 with spin–orbit coupling, r²SCAN's mean masses were 8% off for the electrons of 12 semiconductors and 13% off for the holes of nine, which were mostly too light."}, "notes": ["The layers lie in the ab plane.", "A carrier's mass is the harmonic mean over directions.", "The distance to the next band is the least at one k-point, among the states within 0.1 eV of the edge.", "Values are capped at 50 mₑ. A heavier mass is only rough, and the interpolation's noise can make it far too light.", "Coordinates of k are in the reciprocal axes of the conventional cell."], "caution": "The crystal's structure or ground state is in some doubt; see the notes after the results.", "values": {"electron_mass_mₑ": 0.73, "electron_masses_by_direction_mₑ": {"along b": 0.36, "along a": 0.74, "along c": "over 50"}, "electron_mass_within_layers_mₑ": 0.49, "electron_density_of_states_mass_mₑ": 2.2, "effective_density_of_conduction_states_at_300_K_per_cm3": 8.1e+19, "conduction_bottom_at": "zone-boundary point k = (0.5, 0.5, 0)", "distance_to_the_next_conduction_band_eV": 0.0, "hole_mass_mₑ": 0.43, "hole_masses_by_direction_mₑ": {"along a": 0.24, "along b": 0.65, "along c": 0.78}, "hole_mass_within_layers_mₑ": 0.35, "hole_density_of_states_mass_mₑ": 0.66, "effective_density_of_valence_states_at_300_K_per_cm3": 1.3e+19, "valence_top_at": "Γ", "distance_to_the_next_valence_band_eV": 0.01}, "structure": {"cell": {"a": 3.731, "b": 6.462, "c": 12.319}, "sites": [["Zr", "2a", 0, 0.0925, -0.0004], ["Zr", "2a", 0, 0.4077, 0.5], ["Se", "2a", 0, 0.0733, 0.3699], ["Se", "2a", 0, 0.7414, 0.6301], ["S", "2a", 0, 0.4247, 0.8857], ["S", "2a", 0, 0.7596, 0.114]], "relaxed_in": "r²SCAN+rVV10", "starting_structure": "a calculated one from the Open Quantum Materials Database"}, "ground_state": {"method": "r²SCAN+rVV10", "program": "dft", "energy_above_hull_meV_per_atom": 10, "magnetic_order": "none"}, "notes_on_the_results": {"notes": ["Electrons, whose edge lies at the zone-boundary point k = (0.5, 0.5, 0): 0.36 mₑ along b, 0.74 along a and 83 along c, with a harmonic mean of 0.73. Within the layers the mass runs from 0.36 mₑ along b to 0.74 along a, with a harmonic mean of 0.49. Their density-of-states mass, with all bands and valleys, is 2.18 mₑ. Two bands meet at the edge, to within 5 meV.", "The remaining notes are on the crystal's structure and ground state.", "The crystal's relaxation moved far from the starting structure.", "Another structure of this formula, one from the Materials Project in space group P3m1, lies 9 meV per atom below the crystal.", "At its size, the gap in r²SCAN+rVV10 is typically 20 to 40% too narrow, by our tests, and can be under half the real one."]}, "run_times": {"this_property": ["r²SCAN+rVV10 single point with band energies, 6 runs (12 atoms, 80 k-points): from 13 s (bands at 45 k-points) to 27 s (bands at 320 k-points) on 16 vCPUs (AMD EPYC), summing to 2.1 min.", "r²SCAN+rVV10 single point with band energies (12 atoms, 80 k-points, bands at 1 k-point): 15 s on 4 vCPUs (AMD EPYC).", "BoltzTraP2, band interpolation and Boltzmann transport (12 atoms, 9 bands, 732 irreducible k-points): 20 s on 4 vCPUs (AMD EPYC).", "Together these used 36 vCPU-minutes."]}}